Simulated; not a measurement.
{"formula": "Sc4ZrN5", "space_group": "Immm", "property": "surface energy and work function", "of": {"face": "(0 1 1)", "terminations": ["half a plane of Sc, with N at 0.44 Å and Zr at 0.87 Å beneath it as cut", "half a plane of Sc, with N at 0.43 Å, Sc at 0.85 Å, N at 1.30 Å, Sc at 1.74 Å, N at 2.16 Å and Sc at 2.59 Å beneath it as cut"]}, "method": {"name": "r²SCAN on a slab", "program": "dft", "known_error": "In our r²SCAN tests, work functions were 0.2 eV too low on average and up to 0.7 (37 faces of 16 crystals), and five elements' mean surface energies within 21% of measurement; compounds' are untested."}, "notes": ["The surface stress is rough: in our test on one face of a metal, it went from 0.8 to 1.9 N/m with the mesh and the thickness.", "The cut leaves half of one plane on each side, and a face that ends in a whole plane can have very different values.", "The cut breaks 28.3 Sc–Sc (3.14 to 3.19 Å), 22.6 Sc–N (2.24 to 2.28 Å), 17.0 Sc–Zr (3.21 to 3.22 Å) and 3.8 Zr–N (2.25 Å) bonds per nm², for the two new faces together.", "The slab's two sides differ, so its energy and stress are their means, and any pair of numbers is in the order of the terminations.", "The slab is bare and stoichiometric. A learned potential (PET-OMat) chose its cut and starting positions, from which r²SCAN relaxed it, with its middle held. A reconstruction may have been missed, and no other thickness was tried."], "values": {"mean_surface_energy_J_per_m2": 2.18, "work_function_eV": [2.15, 1.67], "mean_tensile_surface_stress_averaged_over_directions_N_per_m": 1.0, "outer_atoms_move_out_from_slab_middle_A": [{"Sc": -0.07}, {"Sc": -0.06}]}, "structure": {"cell": {"a": 3.193, "b": 4.508, "c": 15.97}, "sites": [["Sc", "4i", 0, 0, 0.2013], ["Sc", "4i", 0, 0, 0.3977], ["Zr", "2a", 0, 0, 0], ["N", "2d", 0.5, 0, 0.5], ["N", "4j", 0.5, 0, 0.0994], ["N", "4j", 0.5, 0, 0.2999]], "relaxed_in": "r²SCAN", "starting_structure": "a calculated one from the Alexandria database", "slab": {"atoms": 60, "thickness_A": 13.0, "surface_cell": {"a": 6.39, "b": 8.45, "gamma": 79.1}}}, "ground_state": {"method": "r²SCAN", "program": "dft", "energy_above_hull_meV_per_atom": 4, "magnetic_order": "none"}, "notes_on_the_results": {"notes": ["Another cut of this face gives 2.28 J/m², as the mean of its two sides.", "Another cut of this face gives 2.17 J/m², as the mean of its two sides.", "Another cut of this face gives 2.09 J/m²."]}, "run_times": {"this_property": ["The learned potential PET-OMat, first guess at the structure, which DFT may not use (10 atoms): 11 s on 4 vCPUs (Intel Xeon).", "The learned potential PET-OMat, screening and relaxations of candidate slabs, 3 runs (at most 112 atoms): from 32 s (1 face) to 2.1 min (14 faces) on 16 vCPUs, summing to 3.3 min.", "r²SCAN relaxation in a fixed cell, 6 runs (cell with vacuum): from 19 s (40 atoms, 48 k-points, 6 steps) to 2.4 min (60 atoms, 30 k-points, 6 steps) on 16 vCPUs, summing to 8.7 min.", "r²SCAN single point, 2 runs: 1.9 min (10 atoms, 1,972 k-points) and 3.4 min (50 atoms, 68 k-points, cell with vacuum) on 4 vCPUs (Intel Xeon).", "r²SCAN single point, 8 runs: from 21 s (40 atoms, 108 k-points, cell with vacuum) to 1.9 min (60 atoms, 63 k-points, cell with vacuum) on 16 vCPUs, summing to 10 min.", "Together these used 6.2 vCPU-hours.", "These runs were for 6 cuts of its faces together."]}}